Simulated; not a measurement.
{"formula": "C4H4CdN4O6", "space_group": "P2_1/c", "property": "orbital make-up of the electronic states", "method": {"name": "r²SCAN+rVV10, with Löwdin's projections of the states", "program": "our DFT code", "known_error": "In our tests on 61 crystals, our DFT code and VASP agreed within 0.05 eV on a centre and 1 point on a share nine times in ten, but another choice of orbitals often changes a share by 10 to 60% of itself, and typically moves a centre by 0.1 eV, or by 0.3 for an early metal's d and 0.7 for a metal's p."}, "notes": ["Our DFT code projects the states on free atoms' orbitals, made orthogonal by Löwdin's method, and our own script averages over energy, so counts and shares are approximate.", "A shell's centre is the mean energy of the middle 80% of its filled states, over all its element's atoms, and its marks are the means around their 10% and 90% points. Its count includes its share of the bonds, so a formally empty shell has one too.", "In our tests against measurement (in arXiv:1505.05245 and arXiv:2007.11150), r²SCAN put the d states of Zn and Cd 1.6 to 3.2 eV too high.", "Energies are from the valence-band top, and states are counted down to −12 eV, or −17 for Cd 4d. A shell may have gaps between its marks, so its centre is a mean and needn't be a level. Weight in a distant band can pull a mark far out, and the centre too.", "The shares of the highest filled and the lowest empty state are means over any states that are degenerate with them. Those within 0.3 eV can differ, since a flatter band nearby can outweigh that state.", "The rest of the states lies in shells that aren't named, such as most elements' outer s, or in no orbital, as between the atoms. Most metals' empty p shells aren't projected on, so their neighbours' counts and shares take in part of that weight.", "The remaining notes are on the crystal's structure and ground state.", "The gap in r²SCAN+rVV10 is typically 20 to 30% too narrow, by our tests."], "caution": "Some of these results are doubtful; see the notes after them.", "values": {"filled_shells": {"Cd 4d": {"electrons_per_atom": 10.0, "centre_eV": -6.42, "lower_mark_eV": -7.5, "upper_mark_eV": -5.3}, "C 2p": {"electrons_per_atom": 2.8, "centre_eV": -5.41, "lower_mark_eV": -10.5, "upper_mark_eV": -1.1}, "O 2p": {"electrons_per_atom": 4.5, "centre_eV": -3.35, "lower_mark_eV": -8.5, "upper_mark_eV": -0.6}, "N 2p": {"electrons_per_atom": 2.7, "centre_eV": -5.91, "lower_mark_eV": -9.5, "upper_mark_eV": -1.8}, "H 1s": {"electrons_per_atom": 0.7, "centre_eV": -6.16, "lower_mark_eV": -10.7, "upper_mark_eV": -3.4}}, "shares_within_0.3_eV_of_the_valence_band_top_percent": {"O 2p": 93, "N 2p": 3, "Cd 4d": 2, "C 2p": 1, "the rest": 1}, "shares_within_0.3_eV_of_the_conduction_band_bottom_percent": {"N 2p": 53, "C 2p": 42, "O 2p": 1, "the rest": 4}, "shares_of_the_highest_filled_state_percent": {"O 2p": 90, "N 2p": 4, "C 2p": 2, "Cd 4d": 2, "the rest": 1}, "shares_of_the_lowest_empty_state_percent": {"N 2p": 54, "C 2p": 41, "O 2p": 1, "the rest": 4}}, "structure": {"cell": {"a": 7.049, "b": 9.264, "c": 14.266, "beta": 118.25}, "sites": [["Cd", "4e", 0.1423, 0.0656, 0.2844], ["C", "4e", 0.1212, 0.0534, 0.5976], ["C", "4e", 0.1335, 0.0357, 0.9619], ["C", "4e", 0.1739, 0.0756, 0.5165], ["C", "4e", 0.1836, 0.0659, 0.0663], ["O", "4e", 0.023, 0.7025, 0.7494], ["O", "4e", 0.2657, 0.6287, 0.3101], ["O", "4e", 0.2695, 0.7446, 0.5905], ["O", "4e", 0.3615, 0.6458, 0.8255], ["O", "4e", 0.4218, 0.1937, 0.278], ["O", "4e", 0.4778, 0.1683, 0.4398], ["N", "4e", 0.0495, 0.0303, 0.1043], ["N", "4e", 0.0531, 0.0222, 0.4191], ["N", "4e", 0.2211, 0.7412, 0.7959], ["N", "4e", 0.4521, 0.7075, 0.1228], ["H", "4e", 0.2217, 0.0972, 0.6762], ["H", "4e", 0.2431, 0.0652, 0.9316], ["H", "4e", 0.3165, 0.1354, 0.5311], ["H", "4e", 0.3346, 0.1172, 0.12]], "relaxed_in": "r²SCAN+rVV10", "starting_structure": "a measured one from the Crystallography Open Database"}, "ground_state": {"method": "r²SCAN+rVV10", "program": "our DFT code", "energy_above_hull_meV_per_atom": 601, "magnetic_order": "none"}, "notes_on_the_results": {"notes": ["What a shell has below the lowest energy that is counted, as in the 2s bands of N, O and F, is left out, so its count can be short. That limit may run through a band here, so the marks and centres of C 2p and H 1s may depend on it."]}, "run_times": {"this_property": ["Our DFT code, r²SCAN+rVV10 single point with density of states (76 atoms, 36 k-points, 240-point k-mesh for the density of states): 4.1 min on 16 vCPUs (AMD EPYC)."]}}